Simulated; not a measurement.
{"series": "surface segregation, as the crystal changes (dopant: Mg; its sublattice: cation sites; face: (0001)-2×2 with metal adatoms; cover: none)", "what_changes": "the crystal", "about": "These values are gathered from the members' own records, and the series may have further members that aren't given here. A pair of members is compared in the methods that have both. The methods disagree on it if two put it in opposite orders, each by more than any stated margin, and it's otherwise too close to tell if one is within that margin. Signs are counted likewise. A percentage is null where the mean size is within the margin. Agreement between methods doesn't show that they're right.", "quantities": [{"quantity": "the segregation energy from a deep layer to the lowest site in the outermost layer of the atoms that it replaces, with any cover left in place, in eV", "methods_and_checks": ["Plane-wave PAW DFT on slabs in the DFT code, with no zero-point terms. The structures were relaxed with r²SCAN+rVV10, and any other method is a single point on those. This sort of step missed our check against measurements. Against 6 measured segregation enthalpies on Si(001) and Ge(001), r²SCAN+rVV10 was off by 0.29 eV on average (53% of their mean size), and too low in 4. On the same structures the error was 0.30 eV (53%) in HSE06-D3(BJ), 0.26 eV (47%) in rev-vdW-DF2, 0.28 eV (51%) in RPBE. Of 9 differences over 0.3 eV between those cases, r²SCAN+rVV10 had the right sign in 8, and was off by 0.39 eV (72%) on average. The references are all one laboratory's, from growth that may not have reached equilibrium, and no compound was checked. RPBE has no dispersion term, so can put a state that dispersion binds, as it does a large adsorbed molecule, far too high. The methods' agreement is therefore also counted without it. "], "members": [{"member": "GaN", "note": "Its own record lists a doubt. Its deep reference's carrier lies at the surface, so the value depends on that depth.", "r²SCAN+rVV10": 0.82, "HSE06-D3(BJ)": 0.92, "rev-vdW-DF2": 0.72, "RPBE": 0.75}, {"member": "InN", "note": "Its own record lists a doubt. Its deep reference's carrier lies at the surface, so the value depends on that depth. The program warned of one of its states in rev-vdW-DF2 and RPBE.", "r²SCAN+rVV10": 1.32, "HSE06-D3(BJ)": 1.36, "rev-vdW-DF2": 1.34, "RPBE": 1.41}], "agreement": {"margin": 0.03, "all methods but RPBE": {"on_each_member's_sign": {"agree": 2, "disagree": 0}, "on_each_pair's_order": {"agree": 1, "disagree": 0}}, "all methods": {"on_each_member's_sign": {"agree": 2, "disagree": 0}, "on_each_pair's_order": {"agree": 1, "disagree": 0}}, "HSE06-D3(BJ) against r²SCAN+rVV10": {"on_each_member's_sign": {"agree": 2, "disagree": 0}, "on_each_pair's_order": {"agree": 1, "disagree": 0}, "mean_difference": 0.07, "mean_absolute_difference_as_percent_of_the_mean_size": 6.5, "mean_absolute_difference_in_changes_between_members_as_percent_of_their_mean_size": 12.0}, "rev-vdW-DF2 against r²SCAN+rVV10": {"on_each_member's_sign": {"agree": 2, "disagree": 0}, "on_each_pair's_order": {"agree": 1, "disagree": 0}, "mean_difference": -0.04, "mean_absolute_difference_as_percent_of_the_mean_size": 5.6, "mean_absolute_difference_in_changes_between_members_as_percent_of_their_mean_size": 24.0}, "RPBE against r²SCAN+rVV10": {"on_each_member's_sign": {"agree": 2, "disagree": 0}, "on_each_pair's_order": {"agree": 1, "disagree": 0}, "mean_difference": 0.01, "mean_absolute_difference_as_percent_of_the_mean_size": 7.5, "mean_absolute_difference_in_changes_between_members_as_percent_of_their_mean_size": 32.0}}}, {"quantity": "the segregation energy from a deep layer to the lowest site in the second outermost layer of the atoms that it replaces, with any cover left in place, in eV", "methods_and_checks": ["Plane-wave PAW DFT on slabs in the DFT code, with no zero-point terms. The structures were relaxed with r²SCAN+rVV10, and any other method is a single point on those. This sort of step missed our check against measurements. Against 6 measured segregation enthalpies on Si(001) and Ge(001), r²SCAN+rVV10 was off by 0.29 eV on average (53% of their mean size), and too low in 4. On the same structures the error was 0.30 eV (53%) in HSE06-D3(BJ), 0.26 eV (47%) in rev-vdW-DF2, 0.28 eV (51%) in RPBE. Of 9 differences over 0.3 eV between those cases, r²SCAN+rVV10 had the right sign in 8, and was off by 0.39 eV (72%) on average. The references are all one laboratory's, from growth that may not have reached equilibrium, and no compound was checked. RPBE has no dispersion term, so can put a state that dispersion binds, as it does a large adsorbed molecule, far too high. The methods' agreement is therefore also counted without it. "], "members": [{"member": "GaN", "note": "Its own record lists a doubt. Its deep reference's carrier lies at the surface, so the value depends on that depth.", "r²SCAN+rVV10": -0.6, "HSE06-D3(BJ)": -0.54, "rev-vdW-DF2": -0.57, "RPBE": -0.52}, {"member": "InN", "note": "Its own record lists a doubt. Its deep reference's carrier lies at the surface, so the value depends on that depth. The program warned of one of its states in rev-vdW-DF2 and RPBE.", "r²SCAN+rVV10": -0.51, "HSE06-D3(BJ)": -0.62, "rev-vdW-DF2": -0.61, "RPBE": -0.57}], "agreement": {"margin": 0.03, "all methods but RPBE": {"on_each_member's_sign": {"agree": 2, "disagree": 0}, "on_each_pair's_order": {"agree": 0, "disagree": 1}}, "all methods": {"on_each_member's_sign": {"agree": 2, "disagree": 0}, "on_each_pair's_order": {"agree": 0, "disagree": 1}}, "HSE06-D3(BJ) against r²SCAN+rVV10": {"on_each_member's_sign": {"agree": 2, "disagree": 0}, "on_each_pair's_order": {"agree": 0, "disagree": 1}, "mean_difference": -0.025, "mean_absolute_difference_as_percent_of_the_mean_size": 15.3, "mean_absolute_difference_in_changes_between_members_as_percent_of_their_mean_size": 188.9}, "rev-vdW-DF2 against r²SCAN+rVV10": {"on_each_member's_sign": {"agree": 2, "disagree": 0}, "on_each_pair's_order": {"agree": 0, "disagree": 1}, "mean_difference": -0.035, "mean_absolute_difference_as_percent_of_the_mean_size": 11.7, "mean_absolute_difference_in_changes_between_members_as_percent_of_their_mean_size": 144.4}, "RPBE against r²SCAN+rVV10": {"on_each_member's_sign": {"agree": 2, "disagree": 0}, "on_each_pair's_order": {"agree": 0, "disagree": 1}, "mean_difference": 0.01, "mean_absolute_difference_as_percent_of_the_mean_size": 12.6, "mean_absolute_difference_in_changes_between_members_as_percent_of_their_mean_size": 155.6}}}]}